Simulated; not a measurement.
{"formula": "Ag2ZnGeSe4", "space_group": "I-4", "property": "point defect", "of": {"defect": "Ag on Zn's site"}, "method": {"name": "DD-RSH-CAM supercell at one k-point, with the atoms held where r²SCAN left them after a search in PBEsol, and corrected for its size", "program": "VASP 6.6.1, with our DFT code for the band gap and the permittivities, and pydefect 0.10.1 for the correction", "known_error": "This sort of defect wasn't checked systematically, but donors' levels deeper than 0.1 eV were 0.4 eV from measured ones on average, and anion vacancies' 0.2 eV."}, "notes": ["Charges from +3 to −3 were calculated, in a supercell of 48 atoms whose images lie 11.0 Å apart. There, at one mean-value k-point, away from Γ, VASP relaxed 22 defect structures with PBEsol, and then, with r²SCAN, the best at each charge that the defect held. A relaxation stops, often at its first step in the second functional, once it is predicted to gain under 4 meV more in the first or 8 meV in the second, and that gain is counted. One that runs out of steps may have up to 50 meV left. The size correction (after Kumagai and Oba) uses a static permittivity of 11.1 to 11.2 by axis.", "VASP then ran DD-RSH-CAM on four of the defect's structures and on the perfect cell, with the atoms held. Those are the states that were stable in r²SCAN or might become so, with any other spin that lay lowest in PBEsol but that neither of the two could hold, and the hybrid hasn't tested any other charge. The valence-band top is the perfect cell's highest level, moved by r²SCAN's step from its k-point to the true top, and the gap of 1.7 eV is DD-RSH-CAM's by our DFT code. DD-RSH-CAM's share of exact exchange falls from 100% at short range to 12% at long range, which is the inverse of the crystal's electronic permittivity, and is half way between at 0.4 Å.", "The remaining notes are on the crystal's structure and ground state.", "r²SCAN puts Cu's and Ag's filled d levels too high, so such a compound's gap is typically 0.6 to 1.1 eV too narrow, and can close."], "caution": "Some of these results are doubtful; see the notes after them.", "values": {"stable_charges": null, "transition_levels": null}, "structure": {"cell": {"a": 6.005, "c": 11.012}, "sites": [["Ag", "2a", 0, 0, 0], ["Ag", "2c", 0, 0.5, 0.25], ["Zn", "2b", 0, 0, 0.5], ["Ge", "2d", 0, 0.5, 0.75], ["Se", "8g", 0.2171, 0.2576, 0.6261]], "relaxed_in": "r²SCAN", "starting_structure": "a guess, made by putting other elements into another crystal's structure, and relaxing or resizing it with learned potentials"}, "ground_state": {"method": "r²SCAN", "program": "our DFT code", "energy_above_hull_meV_per_atom": 0, "magnetic_order": "none"}, "notes_on_the_results": {"notes": ["Its levels in DD-RSH-CAM aren't settled, since at a charge of +1 a carrier has a wide orbital, which in so small a cell gains up to 0.2 eV too much by exchange with itself.", "Counting from the valence-band top, the study from r²SCAN's energies, in HSE06's gap of 1.3 eV, has (0/−1) at 0.15 eV. That puts (0/−1) 1.10 eV below HSE06's conduction-band bottom. Not all of that study's levels are settled.", "These further numbers aren't settled. By DD-RSH-CAM's own states, at +2, +1, 0 and −1, (+1/0) lies 0.06 eV above the valence-band top, and (0/−1) lies 0.43 eV above the valence-band top. The energy of so spread a hole depends on the cell. At its one k-point, the perfect crystal's highest filled level lies 0.26 eV below the valence-band top, and the hole gains up to 0.21 eV by exchange with itself."]}, "run_times": {"this_property": ["Our DFT code, r²SCAN DFPT permittivity and Born charges with their ground state (8 atoms, 200 k-points, further k-points of its own for the field's response): 61 s on 16 vCPUs (AMD EPYC).", "Our DFT code, RPA@r²SCAN dielectric matrix at one q-point with its ground state (8 atoms, 4 k-points, 828 empty bands, 150 eV screening cutoff): 18 s on 16 vCPUs (AMD EPYC).", "Our DFT code, DD-RSH-CAM single point (8 atoms, 75 k-points): 95 s on 16 vCPUs (Intel Xeon).", "Our DFT code, DD-RSH-CAM's screened stand-in single point with band energies (8 atoms, 75 k-points, bands at 2 k-points): 90 s on 16 vCPUs (AMD EPYC).", "Our DFT code, r²SCAN single point (8 atoms, 4×4×4 k-mesh): 9 s on 4 vCPUs (AMD EPYC).", "Our DFT code, HSE06 single point with band energies (8 atoms, 75 k-points, bands at 2 k-points): 84 s on 16 vCPUs (AMD EPYC).", "Our DFT code, r²SCAN single point with band energies (8 atoms, 5×5×5 k-mesh, bands at 4 k-points): 14 s on 4 vCPUs (AMD EPYC).", "Our DFT code, r²SCAN DFPT Γ-point phonons, permittivity and Born charges with their ground state (8 atoms, 200 k-points, further k-points of its own for the field's response): 1.9 min on 16 vCPUs (AMD EPYC).", "pydefect, finite-size charge corrections, 28 runs: 2 to 3 s each on 4 vCPUs, summing to 61 s.", "Its runs, timed or not, include those on the perfect crystal, and the semilocal search for the defect's structures."]}}